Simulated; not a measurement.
{"formula": "CaC2O2N2", "space_group": "R3c", "property": "refractive index and optical absorption", "method": {"name": "r²SCAN by independent particles, moved to HSE06's gap, without excitons, local fields, phonons or spin–orbit coupling", "program": "dft", "known_error": "In our tests on 54 crystals with direct gaps over 1.2 eV, it missed the refractive index measured below the gap by 3% on average, while Abbe numbers were about a quarter too high, and absorption near the edge was often only half the measured."}, "notes": ["Local fields, which are strong in a molecule or a molecular ion, would lower the index most along its bonds, and can halve the birefringence, though they hardly changed a carbonate's.", "The remaining notes are on the crystal's structure and ground state.", "The gap in r²SCAN is typically 20 to 30% too narrow, by our tests."], "values": {"refractive_index_at_long_wavelengths": 1.82, "electronic_permittivity": 3.33, "refractive_index_at_589_nm": 1.86, "refractive_index_at_589_nm_by_polarisation": {"across c": 1.98, "along c": 1.6}, "birefringence_at_long_wavelengths": 0.352, "birefringence_at_589_nm": 0.38, "abbe_number": 35, "onset_of_direct_absorption_at_1_per_μm_eV": 5.58, "onset_above_band_gap_eV": 0.35, "onset_of_direct_absorption_at_10_per_μm_eV": 6.08, "direct_absorption_at_589_nm_per_μm": 0, "efficiency_of_an_ideal_solar_cell_0.5_μm_thick_by_direct_absorption_percent": 0.0}, "structure": {"cell": {"a": 11.503, "c": 12.074}, "sites": [["Ca", "18b", 0.0063, 0.3585, 0], ["C", "18b", 0.122, 0.0158, 0.1428], ["C", "18b", 0.1307, 0.0441, 0.883], ["O", "18b", 0.1261, 0.4242, 0.8152], ["O", "18b", 0.1663, 0.4086, 0.5448], ["N", "18b", 0.0165, 0.1263, 0.6417], ["N", "18b", 0.0461, 0.1353, 0.3842]], "relaxed_in": "r²SCAN", "starting_structure": "a calculated one from the Materials Project"}, "ground_state": {"method": "r²SCAN", "program": "dft", "energy_above_hull_meV_per_atom": 6, "magnetic_order": "none"}, "notes_on_the_results": {"notes": ["Every transition is moved up by 0.91 eV, which makes the least direct gap 5.24 eV, as in HSE06. That is also its band gap, to within 0.02 eV.", "The transition across r²SCAN's least direct gap, at Γ, is weak: its Kane energy 2|p|²/m is 0.03 eV, as a mean over polarisations (0.04 across c and 0.02 along c). Several states lie at each end, and the Kane energy is summed over those at one end. The first transition at that point whose mean Kane energy is 1 eV or more lies 0.89 eV higher.", "Direct absorption that is under 1 per μm, but can still matter in a thick piece, begins at the least direct gap of 5.24 eV.", "The polarisations' onsets lie close together: their spread, from where one reaches 1 per μm to where all do, is 0.03 eV.", "Up to 12 eV, the mean ε₂, smoothed, has peaks of 13 at 6.7 eV and 2.5 at 10.6 eV.", "The onsets share the error of HSE06's gap. In our tests on crystals other than halides to which it gave 4 to 6 eV, HSE06 missed 14 measured band gaps by 0.4 eV on average, nearly always too narrow, and 28 edges of absorption by as much, either way."]}, "run_times": {"this_property": ["HSE06 single point with band energies (42 atoms, 3×3×3 k-mesh, bands at 3 k-points): 56 s on 16 vCPUs (AMD EPYC).", "r²SCAN single point with independent-particle optics (42 atoms, 54 k-points, 138 empty bands): 26 min on 4 vCPUs (AMD EPYC).", "r²SCAN single point with independent-particle optics (42 atoms, 54 k-points, 1 k-point for the optics, 96 empty bands): 21 s on 16 vCPUs (AMD EPYC).", "Together these used 2.1 vCPU-hours."]}}